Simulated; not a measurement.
{"formula": "CaCr(PO4)2", "space_group": "P-3", "property": "magnetic ground state among collinear orders", "method": {"name": "r²SCAN+U (U = 1 eV on Cr)", "program": "dft", "known_error": "On oxides and halides with a U in our tests, it told rightly whether a magnet has a net moment or is an antiferromagnet in 158 of 184, missed measured ordered moments by 0.3 μB on average, and gave an order to 10 of 11 that really have none. Its competing phases and elements may have used any of our builds. Put on one zero, their energies agreed within 0.13 meV per atom in nine of ten, but about one magnetic run in fifty ended in another state."}, "notes": ["The moments are spins alone, and a site's is that within a sphere whose radius is about 0.4 of its atom's shortest bond."], "caution": "Some of these results are doubtful; see the notes after them.", "structure": {"cell": {"a": 4.781, "c": 6.858}, "sites": [["Ca", "1a", 0, 0, 0], ["Cr", "1b", 0, 0, 0.5], ["P", "2d", "1/3", "2/3", 0.2584], ["O", "2d", "1/3", "2/3", 0.0387], ["O", "6g", 0.0574, 0.3377, 0.3309]], "relaxed_in": "r²SCAN+U (U = 1 eV on Cr)", "starting_structure": "a calculated one from the Alexandria database"}, "values": {"magnetic_order": "ferromagnetic", "kind_of_order_is_decided_in_this_method": false, "net_moment_μB_per_formula_unit": 2.0, "magnetisation_T": 0.17, "site_moments_μB": {"Cr": 1.77}, "list_of_orders": [{"order": "parallel spins", "energy_meV_per_magnetic_atom": 0}, {"order": "spins opposed in none of the Cr–Cr pairs at 4.78 Å and all at 6.86 Å", "energy_meV_per_magnetic_atom": 0.3}, {"order": "spins opposed in 2/3 of the Cr–Cr pairs at 4.78 Å and all at 6.86 Å", "energy_meV_per_magnetic_atom": 5.4}, {"order": "spins opposed in 2/3 of the Cr–Cr pairs at 4.78 Å and half at 6.86 Å", "energy_meV_per_magnetic_atom": 5.5}]}, "ground_state": {"method": "r²SCAN+U", "program": "dft", "energy_above_hull_meV_per_atom": 74}, "notes_on_the_results": {"notes": ["By their coarse meshes of k-points, the list's energies can be several meV off.", "In a separate calculation of its elastic constants at 0 K, a strain lowered the structure's energy, so it came out mechanically unstable. These values are for it undistorted.", "Another structure of this formula, one from Alexandria in space group C2/m, lies 61 meV per atom below the crystal.", "The magnetic order is undecided, since the lowest states are too close to rank with confidence. One of them has opposed spins and no net moment, and the values are for another.", "This is the lowest state found from ten collinear starts. The list's distances and energies, per Cr, are from rougher runs with fewer k-points, on the structure relaxed from parallel spins. With the full k-points, and relaxed only where that promised a gain, the best other state lies 0.3 meV per Cr higher. The gap depends on the order: in r²SCAN+U and on the same k-points, another state, with opposed spins and no net moment, has a gap that is 0.05 eV wider. The list leaves out further states, from +5.5 up.", "The electrons with a U may settle in several states, and this is the lowest that a search found in this cell.", "In our tests on oxides of tetravalent or pentavalent Cr, so narrow a gap in r²SCAN with a U was typically a quarter of HSE06's. So it may be several times too narrow, though the only one that we could set against measurement was too wide."]}}